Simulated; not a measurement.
{"formula": "Mg2Au8Ge", "space_group": "Immm", "property": "band gap", "method": {"name": "HSE06, without phonons or spin–orbit coupling", "program": "dft", "known_error": "In our tests HSE06 closed several narrow gaps, of up to 0.3 eV, and an optical one of 0.75 eV. A zero can also be false where the real crystal has a lower symmetry."}, "structure": {"cell": {"a": 4.61, "b": 6.207, "c": 13.74}, "sites": [["Mg", "4i", 0, 0, 0.1871], ["Au", "4g", 0, 0.2357, 0], ["Au", "4j", 0.5, 0, 0.3141], ["Au", "8l", 0, 0.2708, 0.3627], ["Ge", "2c", 0.5, 0.5, 0]], "relaxed_in": "r²SCAN", "starting_structure": "a calculated one from the Alexandria database"}, "values": {"band_gap_eV": 0.0, "band_gap_with_spin_orbit_eV": null}, "ground_state": {"method": "r²SCAN", "program": "dft", "energy_above_hull_meV_per_atom": 67, "band_gap_eV": 0.0, "band_gap_with_spin_orbit_eV": 0.0, "magnetic_order": "none"}, "notes_on_the_results": {"notes": ["HSE06 with spin–orbit coupling wasn't run, since so plain a metal would have no gap with it either."]}, "run_times": {"this_property": ["HSE06 single point with band energies (11 atoms, 72 k-points, bands at 10 k-points): 1.7 min on 16 vCPUs (Intel Xeon)."]}}